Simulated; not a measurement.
{"formula": "Ba4PtO", "space_group": "Cmcm", "property": "Bader charges", "method": {"name": "r²SCAN, with Bader's analysis of the density", "program": "our DFT code", "known_error": "In our tests on over 100 crystals, our DFT code's and VASP's mean charges of an element differed by 0.01 e in the median, and by about 0.3 e at most, in perchlorates, where our DFT code's match a calculation with all the electrons."}, "notes": ["Sites are numbered by element in the order of the structure's list, and are given only where an element's atoms differ by 0.05 e or more.", "A Bader charge is not an oxidation state: in a salt it's usually smaller, and in an alloy it also counts how the atoms share the space.", "Our own script averages the atoms' charges, and gives any maximum of the density on a bond between two like atoms of a non-metal or metalloid to those atoms.", "Electrons between the atoms, as in an electride, count as an atom's unless the density has a maximum there.", "The values leave out spin–orbit coupling."], "values": {"mean_charges_e": {"Ba": 0.8, "Pt": -1.73, "O": -1.49}, "charges_of_unlike_sites_e": {"Ba1": 0.93, "Ba2": 0.68}, "mean_basin_volumes_Å3": {"Ba": 50.6, "Pt": 47.1, "O": 20.7}}, "structure": {"cell": {"a": 10.582, "b": 10.771, "c": 9.478}, "sites": [["Ba", "8f", 0, 0.1968, 0.0351], ["Ba", "8g", 0.1982, 0.4677, 0.25], ["Pt", "4c", 0, 0.976, 0.25], ["O", "4c", 0, 0.3446, 0.25]], "relaxed_in": "r²SCAN", "starting_structure": "a calculated one from the Alexandria database"}, "ground_state": {"method": "r²SCAN", "program": "our DFT code", "energy_above_hull_meV_per_atom": 84, "magnetic_order": "none"}, "run_times": {"this_property": ["Our DFT code, r²SCAN single point with Bader charges (12 atoms, 192 k-points): 19 s on 16 vCPUs (AMD EPYC)."]}}